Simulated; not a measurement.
{"formula": "MgB2", "space_group": "P6/mmm", "property": "the optical frequencies, with the atoms that move in each", "method": {"name": "lattice dynamics at Γ, starting from the crystal as relaxed in LDA", "program": "our DFT code", "run_in": "LDA", "as_run": ["Our DFT code calculated the vibrations at Γ by perturbation theory in LDA, for the relaxed crystal."], "in_general": "The harmonic frequencies at the zone centre of the primitive cell are calculated in the ground state's own method and magnetic order, for a metal or an insulator. They leave out the longitudinal shift, anharmonicity and the rest of the zone, so they can't show that a crystal is stable. Against 15 or more crystals' measurements, r²SCAN's and HSE06's highest frequency was typically 2 or 3% off, more if soft. Our DFT code gives the force constants, or VASP the forces on displaced atoms, from which our own scripts take them. The scripts impose the crystal's symmetry and the acoustic sum rule, and find the modes."}, "notes": ["Our DFT code calculated the vibrations at Γ by perturbation theory in LDA, for the relaxed crystal."], "values": {"lowest_optical_vibration_at_Γ_in_cm⁻¹": 348, "highest_vibration_at_Γ_without_the_longitudinal_shift_in_cm⁻¹": 708}, "structure": {"cell": {"a": 3.035, "c": 3.455}, "sites": [["Mg", "1a", 0, 0, 0], ["B", "2d", "1/3", "2/3", 0.5]], "relaxed_in": "LDA", "starting_structure": "a measured one from the Crystallography Open Database"}, "notes_on_the_results": {"notes": ["Optical vibrations at Γ in cm⁻¹, each with the element that has the largest share of its kinetic energy: 348 (×2, 53% B), 416 (53% B), 626 (×2, 100% B), 708 (100% B).", "Each element's frequency in cm⁻¹, if one of its atoms moved in every primitive cell, all in step, with the other atoms held, as a root mean square over sites and directions: Mg 255 and B 501. That leaves out the forces between an atom and its own copies, the nearest 3.0 Å away, so an atom that moved alone could be far faster. The root mean square of all the frequencies at Γ, with the three acoustic ones as zero, is 435 cm⁻¹."]}, "run_times": {"this_calculation": ["Our DFT code, LDA DFPT Γ-point phonons with their ground state (3 atoms, 9,196 k-points): 17 s on 16 vCPUs (AMD EPYC)."]}}